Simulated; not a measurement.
{"formula": "YScSe3", "space_group": "R3", "property": "lattice thermal conductivity", "of": {"temperature_K": 600}, "method": {"name": "the phonons' Boltzmann equation with three-phonon, four-phonon and isotope scattering, and wave-like tunnelling between branches, on forces from r²SCAN+rVV10", "program": "The DFT code, phono3py 4.13 and FourPhonon 1.3, with our own scripts for the force constants", "known_error": "In our test of r²SCAN near 300 K on 44 crystals that are bonded in three dimensions, it lay typically 13% above single crystals' measured values and 50% above polycrystals', and one in ten was off by a factor of 2."}, "notes": ["Y and Sc are ordered here on sites with like surroundings, over which a real sample may mix them at random. The conductivity is the ordered model's. Scattering by disorder is left out, so the disordered alloy's may be several times lower, above all where it mixes unlike masses.", "The conductivity is a mean over directions, for the perfect lattice as it is at 0 K, whether or not that survives to this temperature.", "The force constants were fitted to the forces in 142 randomly displaced supercells, with Born charges found by perturbation theory with r²SCAN.", "The strongest bonds set the cubic forces' share, which says little of a loosely held atom.", "The carriers' medians are weighted by the heat that each mode carries, and that of the free path needn't be the product of the other two. These medians follow whichever modes still carry the heat, so more scattering can raise them.", "Branches are counted from the lowest at each wavevector.", "The phonons' mesh has 1,089 wavevectors, and a listed mode's share of the heat is that of all its equivalent wavevectors together. The modes nearest Γ also stand for the longer waves that the mesh misses, so their shares, and those of the lowest frequencies, depend on the mesh.", "Tunnelling between branches is in the conductivity, and is left out of the shares of the heat and of the medians.", "An element's sites are numbered in the order in which the structure lists them.", "Wavevectors q are in the reciprocal axes of the conventional cell.", "The remaining notes are on the crystal's structure and ground state.", "The gap in r²SCAN+rVV10 is typically 20 to 30% too narrow, by our tests."], "values": {"conductivity_W_per_m_K": 1.7, "conductivity_by_axis_W_per_m_K": {"a": 1.8, "b": 1.8, "c": 1.5}, "isotopically_pure_conductivity_W_per_m_K": 1.7, "conductivity_in_100_nm_grains_W_per_m_K": 1.3, "conductivity_by_axis_within_one_100_nm_grain_W_per_m_K": {"a": 1.4, "b": 1.4, "c": 1.1}, "frequency_below_which_heat_is_carried_in_100_nm_grains_cm-1": {"50%": 47, "90%": 124}, "percent_of_heat_by_the_lowest_three_branches_in_100_nm_grains": 76, "lattice_thermal_diffusivity_mm2_per_s": 1.1, "isochoric_heat_capacity_MJ_per_m3_K": 1.54, "heat_carriers": {"median_free_path_nm": 26, "median_speed_km_per_s": 2.4, "median_lifetime_ps": 9.3, "percent_of_heat_capacity_that_carries_half_the_heat": 0.62}, "frequency_below_which_heat_is_carried_cm-1": {"50%": 39, "90%": 94}, "percent_of_heat_by_frequency_cm-1": {"0 to 20": 15, "20 to 40": 36, "40 to 60": 27, "60 to 80": 10, "80 to 100": 4, "100 to 120": 1, "120 to 140": 2, "140 to 160": 2, "over 160": 4}, "percent_of_heat_by_branch": {"1": 23, "2": 27, "3": 33, "4": 4, "5": 2, "6": 1, "7 to 30": 10}, "modes_that_carry_the_most_heat": [{"branch": 3, "at": "q = (1/11, 0, 0)", "equivalent_wavevectors": 6, "frequency_cm-1": 23, "speed_km_per_s": 4.5, "lifetime_ps": 47, "percent_of_heat": 8.9}, {"branch": 2, "at": "q = (1/11, 0, 0)", "equivalent_wavevectors": 6, "frequency_cm-1": 13, "speed_km_per_s": 2.6, "lifetime_ps": 57, "percent_of_heat": 3.7}, {"branch": 1, "at": "q = (1/11, 0, 1/3)", "equivalent_wavevectors": 6, "frequency_cm-1": 19, "speed_km_per_s": 2.4, "lifetime_ps": 63, "percent_of_heat": 3.5}, {"branch": 3, "at": "q = (0, 0, 1/3)", "equivalent_wavevectors": 2, "frequency_cm-1": 25, "speed_km_per_s": 4.2, "lifetime_ps": 42, "percent_of_heat": 3.2}, {"branch": 3, "at": "q = (1/11, 1/11, 0)", "equivalent_wavevectors": 6, "frequency_cm-1": 39, "speed_km_per_s": 4.3, "lifetime_ps": 18, "percent_of_heat": 2.6}, {"branch": 3, "at": "q = (1/11, 0, 1/3)", "equivalent_wavevectors": 6, "frequency_cm-1": 33, "speed_km_per_s": 4.1, "lifetime_ps": 13, "percent_of_heat": 2.1}, {"branch": 1, "at": "q = (0, 1/11, 1/3)", "equivalent_wavevectors": 6, "frequency_cm-1": 19, "speed_km_per_s": 2.4, "lifetime_ps": 36, "percent_of_heat": 1.9}, {"branch": 3, "at": "q = (2/11, 0, 0)", "equivalent_wavevectors": 6, "frequency_cm-1": 44, "speed_km_per_s": 4.1, "lifetime_ps": 16, "percent_of_heat": 1.9}], "heat_capacity_weighted_anharmonic_linewidth_percent_of_frequency": 3.4, "cubic_forces_at_classical_thermal_displacements_percent_of_harmonic": 26, "four_phonon_percent_of_heat_carrying_phonons_scattering": 8, "tunnelling_percent_of_conductivity": 14}, "structure": {"cell": {"a": 6.942, "c": 19.097}, "sites": [["Y", "3a", 0, 0, 0], ["Y", "3a", 0, 0, 0.3099], ["Sc", "3a", 0, 0, 0.4943], ["Sc", "3a", 0, 0, 0.6736], ["Se", "9b", 0.0085, 0.6883, 0.4106], ["Se", "9b", 0.017, 0.3716, 0.2466]], "relaxed_in": "r²SCAN+rVV10", "starting_structure": "a calculated one from the Alexandria database"}, "ground_state": {"method": "r²SCAN+rVV10", "program": "dft", "energy_above_hull_meV_per_atom": 38, "magnetic_order": "none"}, "notes_on_the_results": {"notes": ["The conductivity would be 8% higher without four-phonon scattering, and unchanged in the relaxation-time approximation.", "Our own correction for the longest sound waves, which phono3py's mesh samples poorly, gives 11% of the conductivity.", "The grains' walls are taken to scatter every phonon. The conductivity in grains includes 0.24 W/(m K) of tunnelling, which was calculated again with the walls' scattering added to the modes' widths. The values by axis within one grain include tunnelling.", "Tunnelling isn't calculated again for the mean values without four-phonon scattering and with one isotope of each element, but is held at 0.24 W/(m K).", "By the fitted force constants, the lowest optical mode at Γ is 74 cm⁻¹, with 50% of its kinetic energy on Se (28% on Se2 and 22% on Se1) and 48% on Y (33% on Y1 and 15% on Y2); and the lowest mode of the waves that double the cell, at q = (0, 1/2, 1), is 45 cm⁻¹, with 54% of its kinetic energy on Se (29% on Se2 and 25% on Se1), 35% on Y (31% on Y1) and 11% on Sc. A mode can be low because its atoms are heavy, so these shares needn't show which atom is held most loosely.", "A separate calculation of its harmonic spectrum, by frozen waves, found no imaginary mode at its own wavevectors."]}, "run_times": {"this_property": ["Drawing of randomly displaced supercells: 1 s on 4 vCPUs (AMD EPYC).", "r²SCAN+rVV10 single point, 146 runs: from 5 s (30 atoms, 9 k-points) to 51 s (40 atoms, 12 k-points) on 16 vCPUs, summing to 52 min.", "r²SCAN DFPT permittivity and Born charges with their ground state (10 atoms, 4×4×4 k-mesh, further k-points of its own for the field's response): 78 s on 16 vCPUs (Intel Xeon).", "phono3py and FourPhonon, phonon Boltzmann transport with three-phonon scattering and randomly sampled four-phonon processes, after a fit of force constants to given forces (10 atoms, 1,089 three-phonon q-points): 4.0 min on 16 vCPUs (Intel Xeon).", "Together these used 15 vCPU-hours."]}}